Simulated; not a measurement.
{"material": "NbB₂ on InP(001)", "family": "semiconductors under one contact", "design": {"semiconductor": "InP", "face": "(001)", "contact": "NbB2"}, "name": "NbB₂ on InP(001)", "semiconductor": "InP", "semiconductor_face": "(001)", "contact": "NbB2", "contact_structure": "AlB₂ type", "contact_space_group": "P6/mmm", "spin": "none, so any magnetic order is left out", "terminating_element": null, "segregated_element": null, "method": "Periodic cells of alternating semiconductor and contact, each with two interfaces and its own orientation of the contact, which takes the strain. The learned potential PET-MAD chose each cell's endings and arrangement. Our DFT code then relaxed all but the semiconductor's middle in r²SCAN (PAW, 480 eV). A barrier joins r²SCAN's Fermi level to the bulk's HSE06 band edges through the electrostatic potential in that middle, with spin–orbit coupling in the valence edge. It and the interface energy are means of the cell's two interfaces. The interface energy is against the bulk semiconductor and the strained contact, whose strain energy is the learned potential's, at the chemical potentials given, which are in the middle of any range that is left free, and against the pure element for any added atoms. That with no reservoir has each cell at the potentials that favour it least, of those that the two crystals allow. A relaxation has settled once its forces are under 0.12 eV/Å and the next step promises under 0.03 eV, or once they are under 0.35 eV/Å and two steps have gained under 0.03 eV.", "check_against_measurements": {"summary": "The calculated electron barriers were compared with 84 published values, for cleanly laid metals and a few silicides on 16 semiconductors, and their difference between two semiconductors under one contact was 0.42 eV off (root mean square), or 0.38 eV without two partly finished cases. Diamond, SiC, GaN and ZnO were then set aside, as their barriers had been 0.6 to 1.2 eV off in separate checks of changing the contact, and on the other eleven it was 0.30 eV off, against 0.58 eV for predicting none, with barriers that were 0.16 eV too low on average, and nearly 0.4 eV on ZnS, ZnTe and CdTe. The difference between two contacts on one III–V crystal was worse than predicting none, and so was that between two nitrides or other such compounds on Si or Ge. On Ge, counting a later comparison, six of the seven contacts that were calculated under 0.35 eV measure 0.49 to 0.60. The ordered alloys, InAs, GaSb, AlSb, AlP, BP, BAs, BeTe, CdSe, the polar faces of CdS, compound contacts on any of these but Si and Ge, hole barriers, interface energies and the effect of changing the face are unchecked.", "properties": {"electron barrier": {"bar": "missed, with an error in a change of 0.42 eV, against a bar of 0.40 and 1.50 for predicting no change, once two partly finished cases are counted", "least_change_taken_as_resolved": "0.45 eV"}}, "failed": {"a barrier's change between two contacts on one III–V crystal": "an error in a change of 0.22 eV, against a bar of 0.40 and 0.17 for predicting no change", "a barrier's change between two nitrides or other such compounds on Si or Ge": "an error in a change of 0.36 eV, against a bar of 0.40 and 0.26 for predicting no change"}}, "notes": ["every interface is clean and at 0 K; the search lets the outer 3 to 4 Å of each crystal mix, which for a reactive metal can take up most or all of the contact, as that may be only 11 Å thick", "the search is short and can miss the lowest arrangement, and the barriers have no image lowering or band bending", "the k-mesh is shifted to leave out the zone's centre, so states at a band's very edge aren't sampled; a negative barrier means that the Fermi level lies in the band, and its size is rough", "VASP supplied the band edges' small steps from the k-mesh to the true extrema, and the spin–orbit shift"], "caution": "Some of these results are doubtful; see the notes after them.", "electron_barrier_eV": 0.24, "hole_barrier_eV": 1.1, "hse06_band_gap_eV": 1.34, "interface_energy_J_per_m2": 1.15, "interface_energy_with_no_reservoir_J_per_m2": 2.12, "values_are": "means over the cells", "cells_without_a_result": 0, "barrier_standard_error_eV": 0.07, "barrier_standard_error_is": "from the 0.14 eV by which such a contact's cells usually scatter", "chemical_potentials_against_the_elements_eV": {"In": -0.38, "P": -0.38, "Nb": -1.13, "B": -0.57}, "cells": [{"contact_face": "(10-10)", "contact_strains_percent": [4.0, -2.5], "area_angstrom2": 104.6, "formula": "B100In48Nb60P56", "electron_barrier_eV": 0.32, "hole_barrier_eV": 1.02, "interface_energy_J_per_m2": 1.28, "rough_electron_barriers_at_the_semiconductors_upper_and_lower_faces_from_the_field_in_its_middle_eV": [0.5, 0.14], "k_mesh": [4, 2, 1], "largest_force_eV_per_angstrom": 0.085, "relaxation_settled": true, "thickest_mixed_layer_angstrom": 0.0, "contact_atoms": 160, "contact_atoms_over_3.6_angstrom_from_the_semiconductors": 104, "structure_from_the_learned_potential": {"lattice_angstrom": [[4.174, 8.349, 0.0], [-8.349, 8.349, 0.0], [-4.441, 1.822, 40.105]], "species": ["Nb", "Nb", "Nb", "Nb", "Nb", "Nb", "Nb", "Nb", "Nb", "Nb", "B", "B", "B", "B", "B", "B", "B", "B", "B", "B", "B", "B", "B", "B", "B", "B", "B", "B", "B", "B", "Nb", "Nb", "Nb", "Nb", "Nb", "Nb", "Nb", "Nb", "Nb", "Nb", "P", "P", "P", "P", "P", "P", "P", "In", "In", "In", "In", "In", "In", "P", "P", "P", "P", "P", "P", "In", "In", "In", "In", "In", "In", "P", "P", "P", "P", "P", "P", "In", "In", "In", "In", "In", "In", "P", "P", "P", "P", "P", "P", "In", "In", "In", "In", "In", "In", "P", "P", "P", "P", "P", "P", "In", "In", "In", "In", "In", "In", "P", "P", "P", "P", "P", "P", "In", "In", "In", "In", "In", "In", "P", "P", "P", "P", "P", "P", "In", "In", "In", "In", "In", "In", "P", "P", "P", "P", "P", "P", "In", "In", "In", "In", "In", "In", "P", "P", "P", "P", "P", "P", "P", "Nb", "Nb", "Nb", "Nb", "Nb", "Nb", "Nb", "Nb", "Nb", "Nb", "B", "B", "B", "B", "B", "B", "B", "B", "B", "B", "B", "B", "B", "B", "B", "B", "B", "B", "B", "B", "Nb", "Nb", "Nb", "Nb", "Nb", "Nb", "Nb", "Nb", "Nb", "Nb", "B", "B", "B", "B", "B", "B", "B", "B", "B", "B", "B", "B", "B", "B", "B", "B", "B", "B", "B", "B", "Nb", "Nb", "Nb", "Nb", "Nb", "Nb", "Nb", "Nb", "Nb", "Nb", "B", "B", "B", "B", "B", "B", "B", "B", "B", "B", "B", "B", "B", "B", "B", "B", "B", "B", "B", "B", "Nb", "Nb", "Nb", "Nb", "Nb", "Nb", "Nb", "Nb", "Nb", "Nb", "B", "B", "B", "B", "B", "B", "B", "B", "B", "B", "B", "B", "B", "B", "B", "B", "B", "B", "B", "B"], "cartesian_positions_angstrom": [[-2.566, 8.657, -16.006], [-5.476, 7.772, -16.004], [-6.315, 11.161, -16.002], [-3.408, 11.996, -15.987], [-0.47, 12.815, -15.983], [1.191, 6.16, -15.973], [-4.229, 15.313, -15.974], [-1.721, 5.284, -15.974], [0.36, 9.483, -15.974], [-0.882, 1.963, -15.972], [-4.45, 9.899, -15.107], [-1.533, 10.751, -15.101], [-7.343, 9.034, -15.093], [-0.701, 7.395, -15.083], [-3.59, 6.526, -15.083], [0.168, 4.066, -15.075], [-2.351, 14.048, -15.083], [-2.758, 3.2, -15.076], [-5.296, 13.253, -15.058], [2.238, 8.235, -15.053], [-0.062, 11.16, -14.255], [-3.003, 10.334, -14.242], [-5.051, 6.111, -14.225], [-3.824, 13.642, -14.221], [-1.278, 3.616, -14.209], [0.751, 7.829, -14.207], [-5.879, 9.431, -14.211], [-2.152, 6.986, -14.191], [3.724, 8.636, -14.184], [1.597, 4.498, -14.154], [-4.023, 8.22, -13.462], [-1.13, 9.134, -13.437], [-6.928, 7.322, -13.427], [0.643, 2.365, -13.434], [-1.941, 12.39, -13.401], [-4.888, 11.555, -13.398], [-3.171, 4.817, -13.359], [-0.315, 5.762, -13.347], [2.636, 6.586, -13.329], [1.822, 9.909, -13.315], [-1.13, 3.617, -12.184], [0.637, 7.846, -12.183], [-0.329, 0.328, -12.142], [-3.192, 10.181, -12.11], [-4.86, 6.282, -12.107], [-0.1, 11.127, -12.077], [-3.902, 13.615, -12.094], [-6.306, 10.587, -10.779], [-1.771, 6.206, -10.718], [2.163, 6.173, -10.441], [1.809, 10.375, -10.214], [-2.335, 14.598, -10.122], [-1.692, 10.402, -10.005], [-6.29, 8.543, -9.02], [-2.124, 4.254, -8.92], [-6.29, 12.438, -8.929], [-2.032, 8.15, -8.902], [2.092, 8.237, -8.84], [-2.093, 12.529, -8.692], [0.028, 0.05, -7.402], [-0.032, 4.156, -7.436], [0.015, 8.272, -7.337], [0.063, 12.574, -7.307], [-4.197, 8.359, -7.492], [-4.273, 12.511, -7.338], [-0.001, 2.105, -5.915], [0.004, 6.196, -5.894], [0.005, 10.418, -5.928], [-4.176, 6.33, -5.912], [-4.18, 10.4, -5.93], [-4.172, 14.639, -5.932], [-6.262, 6.262, -4.428], [-6.262, 10.436, -4.428], [2.087, 6.262, -4.428], [-2.087, 2.087, -4.428], [-2.087, 6.262, -4.428], [-2.087, 10.436, -4.428], [-6.262, 8.349, -2.952], [2.087, 4.174, -2.952], [2.087, 8.349, -2.952], [-2.087, 4.174, -2.952], [-2.087, 8.349, -2.952], [-2.087, 12.524, -2.952], [0.0, 12.524, -1.476], [-4.174, 8.349, -1.476], [-4.174, 12.524, -1.476], [0.0, 0.0, -1.476], [0.0, 4.174, -1.476], [0.0, 8.349, -1.476], [-4.174, 6.262, 0.0], [-4.174, 10.436, 0.0], [-4.174, 14.611, 0.0], [0.0, 2.087, 0.0], [0.0, 6.262, 0.0], [0.0, 10.436, 0.0], [-2.087, 2.087, 1.476], [-2.087, 6.262, 1.476], [-2.087, 10.436, 1.476], [-2.087, 14.611, 1.476], [-6.262, 10.436, 1.476], [2.087, 6.262, 1.476], [-2.087, 4.174, 2.952], [-2.087, 8.349, 2.952], [-2.087, 12.524, 2.952], [-6.262, 8.349, 2.952], [2.087, 4.174, 2.952], [2.087, 8.349, 2.952], [0.0, 0.0, 4.428], [0.0, 4.174, 4.428], [0.0, 8.349, 4.428], [-4.174, 4.174, 4.428], [-4.174, 8.349, 4.428], [-4.174, 12.524, 4.428], [0.034, 2.102, 5.928], [0.008, 6.251, 5.896], [0.008, 10.444, 5.915], [-4.177, 6.242, 5.902], [-4.183, 10.454, 5.903], [-4.241, 14.595, 5.914], [-2.129, 14.5, 7.326], [-6.232, 10.598, 7.445], [2.038, 6.195, 7.455], [-2.063, 2.128, 7.383], [-2.071, 6.239, 7.35], [-2.102, 10.428, 7.36], [-6.191, 8.334, 8.621], [1.963, 8.359, 8.814], [-2.063, 8.329, 8.847], [-1.963, 4.219, 8.9], [-2.253, 12.442, 8.912], [2.046, 4.235, 9.103], [-8.322, 8.342, 10.006], [-0.02, 12.529, 10.094], [-4.212, 7.966, 10.191], [-0.059, 8.559, 10.464], [-4.226, 12.429, 10.746], [-0.081, 4.412, 10.762], [-3.481, 14.825, 11.494], [-0.098, 1.946, 11.511], [-4.218, 5.938, 12.1], [0.815, 10.972, 12.207], [-5.263, 9.259, 12.268], [-2.224, 10.09, 12.308], [1.627, 7.442, 12.34], [-0.282, 8.857, 13.446], [-6.174, 7.056, 13.469], [-3.263, 7.989, 13.505], [2.631, 9.649, 13.482], [-4.116, 11.251, 13.507], [-1.121, 12.124, 13.512], [-2.384, 4.68, 13.516], [0.495, 5.492, 13.531], [-4.866, 14.623, 13.535], [-7.053, 10.449, 13.535], [-1.355, 6.738, 14.268], [-5.978, 12.559, 14.27], [-3.025, 13.335, 14.315], [-2.208, 10.06, 14.326], [-5.14, 9.187, 14.336], [-8.043, 8.361, 14.342], [0.74, 10.908, 14.332], [-0.537, 3.406, 14.339], [1.572, 7.542, 14.349], [-4.279, 5.867, 14.363], [-2.813, 6.31, 15.191], [0.089, 7.146, 15.194], [-1.572, 13.788, 15.197], [-4.503, 12.947, 15.195], [-0.73, 10.477, 15.195], [-1.985, 2.961, 15.201], [-3.674, 9.622, 15.21], [-6.591, 8.772, 15.206], [0.929, 3.797, 15.204], [3.03, 7.957, 15.215], [-1.783, 8.394, 16.087], [-2.618, 11.71, 16.101], [-4.702, 7.533, 16.103], [1.146, 9.216, 16.105], [-3.864, 4.211, 16.107], [-3.445, 15.028, 16.113], [-0.948, 5.053, 16.116], [-0.118, 1.707, 16.118], [1.972, 5.867, 16.121], [-5.554, 10.889, 16.124], [3.02, 7.954, 17.008], [-4.501, 12.956, 17.001], [-3.668, 9.628, 17.001], [-0.736, 10.468, 16.998], [0.095, 7.135, 16.995], [0.927, 3.794, 17.006], [-6.585, 8.788, 17.006], [-1.572, 13.792, 17.007], [-2.823, 6.3, 17.0], [-1.992, 2.959, 17.005], [1.557, 7.545, 17.89], [-5.961, 12.55, 17.895], [-5.126, 9.208, 17.892], [-2.201, 10.046, 17.89], [-1.365, 6.72, 17.888], [-0.533, 3.377, 17.893], [-8.043, 8.371, 17.891], [-3.036, 13.374, 17.894], [-4.286, 5.874, 17.892], [0.724, 10.884, 17.892], [0.513, 5.464, 18.779], [-7.004, 10.465, 18.78], [-6.165, 7.116, 18.781], [-3.244, 7.962, 18.779], [-2.41, 4.63, 18.78], [2.6, 9.632, 18.777], [-4.913, 14.632, 18.781], [-4.083, 11.296, 18.781], [-1.156, 12.134, 18.784], [-0.32, 8.801, 18.777], [1.555, 7.544, 19.668], [-5.96, 12.55, 19.672], [-5.125, 9.208, 19.671], [-2.202, 10.046, 19.671], [-1.368, 6.715, 19.669], [-0.534, 3.371, 19.671], [-8.044, 8.373, 19.668], [-3.036, 13.38, 19.673], [-4.288, 5.873, 19.672], [0.721, 10.883, 19.671], [0.093, 7.129, 20.555], [0.926, 3.787, 20.553], [-6.584, 8.79, 20.556], [-3.662, 9.629, 20.559], [-2.829, 6.295, 20.558], [-1.993, 2.951, 20.555], [3.018, 7.957, 20.551], [-4.497, 12.965, 20.558], [-1.573, 13.801, 20.559], [-0.74, 10.464, 20.56], [-0.954, 5.049, 21.442], [-0.113, 1.693, 21.437], [-3.45, 15.052, 21.441], [-4.706, 7.543, 21.447], [-3.87, 4.205, 21.445], [1.137, 9.208, 21.441], [1.972, 5.876, 21.438], [-5.541, 10.88, 21.442], [-2.616, 11.715, 21.446], [-1.786, 8.381, 21.448], [0.088, 7.128, 22.335], [0.923, 3.79, 22.325], [-6.583, 8.788, 22.337], [-3.663, 9.631, 22.34], [-2.831, 6.3, 22.339], [-1.994, 2.947, 22.333], [3.021, 7.951, 22.326], [-4.496, 12.967, 22.334], [-1.571, 13.801, 22.338], [-0.74, 10.462, 22.34], [-1.376, 6.718, 23.231], [-0.537, 3.369, 23.21], [-8.039, 8.365, 23.218], [-5.126, 9.209, 23.226], [-4.285, 5.878, 23.229], [0.725, 10.877, 23.223], [1.556, 7.537, 23.216], [-5.966, 12.555, 23.21], [-3.029, 13.381, 23.225], [-2.199, 10.051, 23.24]]}, "structure_relaxed_in_r2scan": {"lattice_angstrom": [[4.174, 8.349, 0.0], [-8.349, 8.349, 0.0], [-4.445, 1.831, 40.13]], "species": ["Nb", "Nb", "Nb", "Nb", "Nb", "Nb", "Nb", "Nb", "Nb", "Nb", "B", "B", "B", "B", "B", "B", "B", "B", "B", "B", "B", "B", "B", "B", "B", "B", "B", "B", "B", "B", "Nb", "Nb", "Nb", "Nb", "Nb", "Nb", "Nb", "Nb", "Nb", "Nb", "P", "P", "P", "P", "P", "P", "P", "In", "In", "In", "In", "In", "In", "P", "P", "P", "P", "P", "P", "In", "In", "In", "In", "In", "In", "P", "P", "P", "P", "P", "P", "In", "In", "In", "In", "In", "In", "P", "P", "P", "P", "P", "P", "In", "In", "In", "In", "In", "In", "P", "P", "P", "P", "P", "P", "In", "In", "In", "In", "In", "In", "P", "P", "P", "P", "P", "P", "In", "In", "In", "In", "In", "In", "P", "P", "P", "P", "P", "P", "In", "In", "In", "In", "In", "In", "P", "P", "P", "P", "P", "P", "In", "In", "In", "In", "In", "In", "P", "P", "P", "P", "P", "P", "P", "Nb", "Nb", "Nb", "Nb", "Nb", "Nb", "Nb", "Nb", "Nb", "Nb", "B", "B", "B", "B", "B", "B", "B", "B", "B", "B", "B", "B", "B", "B", "B", "B", "B", "B", "B", "B", "Nb", "Nb", "Nb", "Nb", "Nb", "Nb", "Nb", "Nb", "Nb", "Nb", "B", "B", "B", "B", "B", "B", "B", "B", "B", "B", "B", "B", "B", "B", "B", "B", "B", "B", "B", "B", "Nb", "Nb", "Nb", "Nb", "Nb", "Nb", "Nb", "Nb", "Nb", "Nb", "B", "B", "B", "B", "B", "B", "B", "B", "B", "B", "B", "B", "B", "B", "B", "B", "B", "B", "B", "B", "Nb", "Nb", "Nb", "Nb", "Nb", "Nb", "Nb", "Nb", "Nb", "Nb", "B", "B", "B", "B", "B", "B", "B", "B", "B", "B", "B", "B", "B", "B", "B", "B", "B", "B", "B", "B"], "cartesian_positions_angstrom": [[-2.557, 8.643, -16.015], [-5.479, 7.746, -16.026], [-6.309, 11.146, -15.995], [-3.393, 12.018, -16.026], [-0.467, 12.78, -16.009], [1.199, 6.178, -15.977], [-4.222, 15.308, -16.011], [-1.721, 5.274, -15.976], [0.363, 9.486, -16.009], [-0.888, 1.918, -15.987], [-4.441, 9.895, -15.118], [-1.527, 10.747, -15.098], [-7.332, 9.019, -15.095], [-0.701, 7.392, -15.087], [-3.588, 6.512, -15.1], [0.177, 4.052, -15.078], [-2.346, 14.031, -15.092], [-2.754, 3.194, -15.074], [-5.292, 13.247, -15.075], [2.247, 8.241, -15.054], [-0.054, 11.147, -14.252], [-3.008, 10.331, -14.236], [-5.046, 6.099, -14.23], [-3.82, 13.623, -14.241], [-1.266, 3.599, -14.207], [0.758, 7.828, -14.214], [-5.858, 9.415, -14.224], [-2.157, 6.966, -14.206], [3.73, 8.625, -14.193], [1.6, 4.513, -14.157], [-4.016, 8.205, -13.491], [-1.118, 9.121, -13.433], [-6.935, 7.308, -13.419], [0.659, 2.36, -13.436], [-1.934, 12.384, -13.394], [-4.874, 11.546, -13.392], [-3.192, 4.814, -13.338], [-0.318, 5.745, -13.353], [2.658, 6.591, -13.352], [1.825, 9.896, -13.287], [-1.089, 3.63, -12.154], [0.643, 7.787, -12.152], [-0.298, 0.331, -12.112], [-3.21, 10.122, -12.084], [-4.868, 6.292, -12.084], [-0.088, 11.098, -12.02], [-3.92, 13.61, -12.065], [-6.321, 10.647, -10.779], [-1.886, 6.154, -10.703], [2.352, 6.287, -10.373], [1.835, 10.359, -10.209], [-2.38, 14.659, -10.1], [-1.724, 10.412, -9.995], [-6.27, 8.591, -9.008], [-2.123, 4.212, -8.895], [-6.282, 12.514, -8.949], [-2.045, 8.142, -8.914], [2.104, 8.287, -8.776], [-2.092, 12.555, -8.698], [0.071, 0.073, -7.379], [-0.019, 4.174, -7.451], [-0.019, 8.268, -7.336], [0.05, 12.57, -7.304], [-4.188, 8.363, -7.486], [-4.259, 12.515, -7.345], [0.004, 2.132, -5.903], [0.001, 6.201, -5.886], [-0.0, 10.415, -5.917], [-4.177, 6.329, -5.903], [-4.18, 10.409, -5.92], [-4.17, 14.644, -5.924], [-6.262, 6.262, -4.428], [-6.262, 10.436, -4.428], [2.087, 6.262, -4.428], [-2.087, 2.087, -4.428], [-2.087, 6.262, -4.428], [-2.087, 10.436, -4.428], [-6.262, 8.349, -2.952], [2.087, 4.174, -2.952], [2.087, 8.349, -2.952], [-2.087, 4.174, -2.952], [-2.087, 8.349, -2.952], [-2.087, 12.524, -2.952], [0.0, 12.524, -1.476], [-4.174, 8.349, -1.476], [-4.174, 12.524, -1.476], [0.0, 0.0, -1.476], [0.0, 4.174, -1.476], [0.0, 8.349, -1.476], [-4.174, 6.262, 0.0], [-4.174, 10.436, 0.0], [-4.174, 14.611, 0.0], [0.0, 2.087, 0.0], [0.0, 6.262, 0.0], [0.0, 10.436, 0.0], [-2.087, 2.087, 1.476], [-2.087, 6.262, 1.476], [-2.087, 10.436, 1.476], [-2.087, 14.611, 1.476], [-6.262, 10.436, 1.476], [2.087, 6.262, 1.476], [-2.087, 4.174, 2.952], [-2.087, 8.349, 2.952], [-2.087, 12.524, 2.952], [-6.262, 8.349, 2.952], [2.087, 4.174, 2.952], [2.087, 8.349, 2.952], [0.0, 0.0, 4.428], [0.0, 4.174, 4.428], [0.0, 8.349, 4.428], [-4.174, 4.174, 4.428], [-4.174, 8.349, 4.428], [-4.174, 12.524, 4.428], [0.053, 2.1, 5.914], [0.02, 6.253, 5.887], [0.007, 10.442, 5.902], [-4.169, 6.244, 5.894], [-4.184, 10.45, 5.891], [-4.238, 14.599, 5.906], [-2.122, 14.501, 7.319], [-6.222, 10.595, 7.452], [2.046, 6.178, 7.459], [-2.051, 2.137, 7.352], [-2.059, 6.239, 7.346], [-2.102, 10.421, 7.356], [-6.142, 8.325, 8.624], [2.032, 8.372, 8.774], [-2.022, 8.322, 8.858], [-2.002, 4.209, 8.875], [-2.282, 12.444, 8.883], [2.008, 4.224, 9.11], [-8.268, 8.34, 9.987], [-0.061, 12.527, 10.068], [-4.164, 7.978, 10.2], [0.032, 8.711, 10.382], [-4.256, 12.44, 10.737], [-0.148, 4.387, 10.758], [-3.468, 14.806, 11.491], [-0.116, 1.93, 11.507], [-4.208, 5.935, 12.055], [0.819, 10.965, 12.17], [-5.294, 9.268, 12.248], [-2.209, 10.066, 12.277], [1.586, 7.449, 12.302], [-0.251, 8.884, 13.435], [-6.163, 7.044, 13.474], [-3.28, 7.984, 13.476], [2.625, 9.655, 13.5], [-4.127, 11.248, 13.51], [-1.117, 12.107, 13.487], [-2.399, 4.682, 13.518], [0.492, 5.485, 13.536], [-4.881, 14.632, 13.537], [-7.051, 10.457, 13.553], [-1.357, 6.73, 14.273], [-5.985, 12.565, 14.276], [-3.03, 13.332, 14.287], [-2.212, 10.063, 14.321], [-5.141, 9.186, 14.335], [-8.045, 8.359, 14.335], [0.741, 10.906, 14.358], [-0.541, 3.41, 14.318], [1.569, 7.537, 14.34], [-4.282, 5.868, 14.378], [-2.819, 6.32, 15.192], [0.089, 7.138, 15.184], [-1.574, 13.782, 15.197], [-4.501, 12.953, 15.18], [-0.731, 10.477, 15.204], [-1.977, 2.962, 15.208], [-3.67, 9.624, 15.2], [-6.592, 8.777, 15.201], [0.923, 3.802, 15.196], [3.025, 7.948, 15.212], [-1.779, 8.402, 16.083], [-2.612, 11.712, 16.113], [-4.699, 7.536, 16.139], [1.143, 9.233, 16.14], [-3.867, 4.197, 16.124], [-3.438, 15.034, 16.116], [-0.961, 5.048, 16.123], [-0.118, 1.688, 16.137], [1.978, 5.856, 16.155], [-5.542, 10.893, 16.138], [3.02, 7.951, 17.009], [-4.494, 12.954, 17.005], [-3.664, 9.63, 17.003], [-0.74, 10.466, 17.014], [0.095, 7.139, 16.998], [0.927, 3.794, 17.011], [-6.585, 8.785, 17.011], [-1.575, 13.792, 17.008], [-2.818, 6.302, 17.004], [-1.987, 2.953, 17.014], [1.555, 7.541, 17.892], [-5.957, 12.547, 17.895], [-5.124, 9.208, 17.893], [-2.198, 10.047, 17.893], [-1.364, 6.725, 17.888], [-0.531, 3.374, 17.898], [-8.041, 8.363, 17.894], [-3.035, 13.372, 17.894], [-4.282, 5.874, 17.891], [0.723, 10.888, 17.896], [0.512, 5.468, 18.794], [-7.004, 10.455, 18.81], [-6.165, 7.111, 18.808], [-3.245, 7.965, 18.789], [-2.409, 4.625, 18.81], [2.606, 9.622, 18.801], [-4.906, 14.636, 18.802], [-4.08, 11.283, 18.797], [-1.149, 12.145, 18.801], [-0.322, 8.801, 18.793], [1.558, 7.54, 19.674], [-5.958, 12.549, 19.675], [-5.121, 9.207, 19.679], [-2.2, 10.051, 19.68], [-1.362, 6.714, 19.676], [-0.532, 3.37, 19.68], [-8.042, 8.369, 19.678], [-3.035, 13.38, 19.68], [-4.285, 5.876, 19.681], [0.725, 10.878, 19.679], [0.094, 7.128, 20.566], [0.929, 3.787, 20.564], [-6.581, 8.785, 20.57], [-3.66, 9.628, 20.572], [-2.825, 6.3, 20.572], [-1.991, 2.951, 20.567], [3.02, 7.954, 20.565], [-4.496, 12.962, 20.566], [-1.57, 13.803, 20.572], [-0.736, 10.468, 20.574], [-0.953, 5.041, 21.439], [-0.11, 1.693, 21.432], [-3.448, 15.039, 21.448], [-4.701, 7.542, 21.448], [-3.866, 4.215, 21.452], [1.138, 9.205, 21.432], [1.978, 5.872, 21.434], [-5.536, 10.88, 21.438], [-2.612, 11.727, 21.441], [-1.786, 8.382, 21.445], [0.093, 7.129, 22.355], [0.929, 3.792, 22.344], [-6.581, 8.788, 22.353], [-3.661, 9.64, 22.36], [-2.828, 6.303, 22.362], [-1.992, 2.942, 22.351], [3.022, 7.944, 22.343], [-4.496, 12.972, 22.356], [-1.568, 13.799, 22.365], [-0.737, 10.461, 22.36], [-1.375, 6.72, 23.244], [-0.533, 3.364, 23.225], [-8.036, 8.361, 23.23], [-5.124, 9.216, 23.243], [-4.281, 5.881, 23.254], [0.726, 10.873, 23.24], [1.559, 7.534, 23.23], [-5.964, 12.554, 23.229], [-3.024, 13.375, 23.245], [-2.199, 10.056, 23.254]]}}, {"contact_face": "(10-11)", "contact_strains_percent": [0.9, -2.3], "area_angstrom2": 104.6, "formula": "B94In48Nb48P54", "electron_barrier_eV": 0.06, "hole_barrier_eV": 1.28, "interface_energy_J_per_m2": 1.27, "rough_electron_barriers_at_the_semiconductors_upper_and_lower_faces_from_the_field_in_its_middle_eV": [-0.05, 0.16], "k_mesh": [4, 2, 1], "largest_force_eV_per_angstrom": 0.063, "relaxation_settled": true, "thickest_mixed_layer_angstrom": 0.0, "contact_atoms": 142, "contact_atoms_over_3.6_angstrom_from_the_semiconductors": 90, "structure_from_the_learned_potential": {"lattice_angstrom": [[8.349, 0.0, 0.0], [0.0, 12.523, 0.0], [1.214, 6.26, 37.619]], "species": ["B", "B", "B", "B", "B", "B", "B", "B", "Nb", "Nb", "Nb", "Nb", "Nb", "Nb", "Nb", "Nb", "B", "B", "B", "B", "B", "B", "B", "B", "B", "B", "B", "B", "B", "B", "B", "B", "Nb", "Nb", "Nb", "Nb", "Nb", "Nb", "Nb", "Nb", "B", "B", "B", "B", "B", "B", "P", "P", "P", "P", "P", "P", "P", "In", "In", "In", "In", "In", "In", "P", "P", "P", "P", "P", "P", "In", "In", "In", "In", "In", "In", "P", "P", "P", "P", "P", "P", "In", "In", "In", "In", "In", "In", "P", "P", "P", "P", "P", "P", "In", "In", "In", "In", "In", "In", "P", "P", "P", "P", "P", "P", "In", "In", "In", "In", "In", "In", "P", "P", "P", "P", "P", "P", "In", "In", "In", "In", "In", "In", "P", "P", "P", "P", "P", "P", "In", "In", "In", "In", "In", "In", "P", "P", "P", "P", "P", "P", "In", "In", "In", "In", "In", "In", "P", "P", "P", "P", "P", "B", "B", "B", "B", "B", "B", "B", "B", "Nb", "Nb", "Nb", "Nb", "Nb", "Nb", "Nb", "Nb", "B", "B", "B", "B", "B", "B", "B", "B", "B", "B", "B", "B", "B", "B", "B", "B", "Nb", "Nb", "Nb", "Nb", "Nb", "Nb", "Nb", "Nb", "B", "B", "B", "B", "B", "B", "B", "B", "B", "B", "B", "B", "B", "B", "B", "B", "Nb", "Nb", "Nb", "Nb", "Nb", "Nb", "Nb", "Nb", "B", "B", "B", "B", "B", "B", "B", "B", "B", "B", "B", "B", "B", "B", "B", "B", "Nb", "Nb", "Nb", "Nb", "Nb", "Nb", "Nb", "Nb", "B", "B", "B", "B", "B", "B", "B", "B"], "cartesian_positions_angstrom": [[3.328, 10.965, -16.126], [3.326, 1.572, -16.124], [7.502, 3.137, -16.117], [7.503, 9.391, -16.106], [7.497, 6.266, -16.087], [3.333, 4.702, -16.072], [7.506, 0.007, -16.08], [3.33, 7.828, -16.068], [0.97, 4.699, -15.774], [0.968, 10.975, -15.751], [5.14, 0.006, -15.766], [5.14, 3.144, -15.746], [0.968, 1.569, -15.748], [5.144, 9.388, -15.738], [0.972, 7.829, -15.736], [5.133, 6.266, -15.698], [2.763, 0.008, -15.429], [2.77, 9.398, -15.411], [2.767, 3.133, -15.412], [6.948, 10.966, -15.409], [6.947, 1.571, -15.409], [6.932, 4.708, -15.4], [6.944, 7.814, -15.38], [2.773, 6.269, -15.372], [5.892, 10.926, -13.981], [1.71, 9.44, -13.981], [5.889, 1.61, -13.984], [1.692, 6.202, -13.926], [1.704, 3.147, -13.901], [1.723, 0.014, -13.871], [5.888, 4.688, -13.859], [5.898, 7.834, -13.848], [3.476, 10.959, -13.79], [3.475, 1.583, -13.787], [7.684, 3.153, -13.778], [7.67, 9.406, -13.769], [7.662, 6.221, -13.713], [3.49, 4.685, -13.656], [3.516, 7.845, -13.652], [7.702, 0.011, -13.651], [1.125, 4.68, -13.354], [1.174, 1.588, -13.31], [1.182, 10.959, -13.308], [5.361, 9.42, -13.29], [5.363, 3.11, -13.289], [5.347, 6.259, -13.237], [5.301, 0.01, -12.87], [1.128, 7.806, -12.794], [8.271, 1.752, -11.745], [8.288, 10.822, -11.735], [4.142, 9.61, -11.723], [4.129, 2.942, -11.724], [4.108, 6.253, -11.7], [6.69, 6.229, -10.649], [1.685, 6.26, -10.442], [2.005, 2.109, -10.285], [2.013, 10.394, -10.257], [6.134, 2.163, -10.236], [6.152, 10.334, -10.228], [6.191, 12.512, -8.875], [2.169, 12.524, -8.856], [6.335, 8.195, -8.895], [2.018, 4.217, -8.87], [6.311, 4.297, -8.89], [2.047, 8.294, -8.838], [4.187, 12.524, -7.288], [4.176, 4.227, -7.455], [4.203, 8.3, -7.444], [-0.008, 12.524, -7.434], [-0.028, 4.174, -7.338], [-0.011, 8.347, -7.332], [4.176, 2.139, -5.928], [4.173, 6.259, -5.918], [4.18, 10.388, -5.923], [-0.001, 2.06, -5.922], [0.003, 6.258, -5.881], [-0.002, 10.462, -5.92], [6.262, 10.436, -4.428], [6.262, 2.087, -4.428], [6.262, 6.262, -4.428], [2.087, 10.436, -4.428], [2.087, 2.087, -4.428], [2.087, 6.262, -4.428], [6.262, 0.0, -2.952], [6.262, 4.174, -2.952], [6.262, 8.349, -2.952], [2.087, 0.0, -2.952], [2.087, 4.174, -2.952], [2.087, 8.349, -2.952], [0.0, 8.349, -1.476], [0.0, 12.524, -1.476], [0.0, 4.174, -1.476], [4.174, 8.349, -1.476], [4.174, 12.524, -1.476], [4.174, 4.174, -1.476], [0.0, 10.436, 0.0], [0.0, 2.087, 0.0], [0.0, 6.262, 0.0], [4.174, 10.436, 0.0], [4.174, 2.087, 0.0], [4.174, 6.262, 0.0], [2.087, 6.262, 1.476], [2.087, 10.436, 1.476], [2.087, 2.087, 1.476], [6.262, 6.262, 1.476], [6.262, 10.436, 1.476], [6.262, 2.087, 1.476], [2.087, 8.349, 2.952], [2.087, 0.0, 2.952], [2.087, 4.174, 2.952], [6.262, 8.349, 2.952], [6.262, 0.0, 2.952], [6.262, 4.174, 2.952], [4.174, 4.174, 4.428], [4.174, 8.349, 4.428], [4.174, 12.524, 4.428], [0.0, 4.174, 4.428], [0.0, 8.349, 4.428], [0.0, 0.0, 4.428], [4.152, 6.261, 5.806], [4.181, 10.456, 5.937], [4.18, 2.066, 5.938], [0.004, 6.26, 5.937], [0.015, 10.411, 5.934], [0.015, 2.111, 5.933], [6.278, 2.092, 7.413], [6.172, 6.263, 7.29], [6.279, 10.436, 7.414], [2.096, 2.098, 7.432], [2.16, 6.261, 7.34], [2.097, 10.426, 7.431], [6.025, 8.292, 8.822], [6.025, 4.234, 8.822], [1.874, 12.523, 8.906], [2.315, 4.237, 8.904], [2.316, 8.286, 8.904], [6.486, 0.002, 8.937], [8.333, 8.115, 9.754], [-0.015, 4.413, 9.756], [4.187, 0.002, 9.882], [4.199, 4.623, 10.815], [4.199, 7.911, 10.817], [8.324, 0.004, 10.888], [8.152, 6.261, 11.591], [3.876, 10.709, 11.6], [3.878, 1.815, 11.602], [8.069, 2.814, 11.638], [8.072, 9.707, 11.639], [6.866, 6.264, 13.009], [2.691, 10.949, 13.068], [2.692, 1.579, 13.07], [6.861, 3.104, 13.066], [6.863, 9.423, 13.066], [2.761, 4.686, 13.204], [2.76, 7.839, 13.203], [6.932, 12.525, 13.237], [4.563, 6.262, 13.49], [4.608, 12.525, 13.519], [0.441, 7.855, 13.518], [0.44, 4.67, 13.52], [4.59, 9.384, 13.602], [4.589, 3.141, 13.604], [0.42, 11.001, 13.621], [0.421, 1.526, 13.622], [2.216, 6.262, 13.691], [6.369, 4.69, 13.69], [6.37, 7.835, 13.69], [2.213, 12.525, 13.729], [2.21, 3.141, 13.764], [2.211, 9.385, 13.762], [6.377, 10.98, 13.772], [6.377, 1.546, 13.772], [5.322, 7.81, 15.211], [5.321, 4.715, 15.213], [1.14, 6.262, 15.217], [5.312, 1.572, 15.242], [5.312, 10.954, 15.242], [1.143, 9.404, 15.242], [1.143, 3.122, 15.245], [1.162, 12.525, 15.276], [7.131, 6.263, 15.516], [7.118, 9.388, 15.56], [7.118, 3.138, 15.563], [2.949, 1.565, 15.57], [2.948, 10.962, 15.569], [2.942, 4.702, 15.595], [2.942, 7.822, 15.593], [7.119, 12.525, 15.627], [4.76, 6.262, 15.905], [0.578, 7.828, 15.91], [0.578, 4.696, 15.912], [4.748, 12.525, 15.923], [4.759, 9.386, 15.941], [4.759, 3.139, 15.943], [0.587, 10.96, 15.963], [0.586, 1.566, 15.964], [3.654, 12.526, 17.327], [7.827, 10.956, 17.342], [3.654, 3.134, 17.329], [7.828, 1.571, 17.345], [3.66, 6.263, 17.319], [7.827, 4.701, 17.31], [3.654, 9.391, 17.325], [7.826, 7.825, 17.308], [1.297, 3.136, 17.688], [5.469, 1.568, 17.689], [1.295, 6.265, 17.67], [5.47, 4.705, 17.671], [1.296, 9.391, 17.681], [5.471, 7.824, 17.669], [1.294, 12.528, 17.7], [5.469, 10.962, 17.686], [3.108, 1.565, 18.031], [7.28, 12.526, 18.048], [3.109, 4.7, 18.028], [7.281, 3.135, 18.026], [3.109, 7.826, 18.025], [7.283, 6.263, 18.007], [3.108, 10.962, 18.024], [7.28, 9.391, 18.023], [2.022, 1.568, 19.445], [6.192, 12.526, 19.446], [2.019, 4.703, 19.425], [6.194, 3.131, 19.428], [2.02, 7.826, 19.422], [6.199, 6.264, 19.425], [2.018, 10.96, 19.421], [6.193, 9.396, 19.424], [8.009, 4.701, 19.766], [3.834, 3.134, 19.769], [8.007, 7.83, 19.763], [3.837, 6.266, 19.757], [8.008, 10.965, 19.776], [3.833, 9.397, 19.764], [8.008, 1.565, 19.783], [3.833, 12.527, 19.783], [1.474, 3.134, 20.132], [5.644, 1.563, 20.145], [1.469, 6.266, 20.129], [5.651, 4.695, 20.117], [1.473, 9.392, 20.118], [5.649, 7.832, 20.116], [1.47, 12.524, 20.135], [5.646, 10.965, 20.141]]}, "structure_relaxed_in_r2scan": {"lattice_angstrom": [[8.349, 0.0, 0.0], [0.0, 12.523, 0.0], [1.141, 6.267, 37.615]], "species": ["B", "B", "B", "B", "B", "B", "B", "B", "Nb", "Nb", "Nb", "Nb", "Nb", "Nb", "Nb", "Nb", "B", "B", "B", "B", "B", "B", "B", "B", "B", "B", "B", "B", "B", "B", "B", "B", "Nb", "Nb", "Nb", "Nb", "Nb", "Nb", "Nb", "Nb", "B", "B", "B", "B", "B", "B", "P", "P", "P", "P", "P", "P", "P", "In", "In", "In", "In", "In", "In", "P", "P", "P", "P", "P", "P", "In", "In", "In", "In", "In", "In", "P", "P", "P", "P", "P", "P", "In", "In", "In", "In", "In", "In", "P", "P", "P", "P", "P", "P", "In", "In", "In", "In", "In", "In", "P", "P", "P", "P", "P", "P", "In", "In", "In", "In", "In", "In", "P", "P", "P", "P", "P", "P", "In", "In", "In", "In", "In", "In", "P", "P", "P", "P", "P", "P", "In", "In", "In", "In", "In", "In", "P", "P", "P", "P", "P", "P", "In", "In", "In", "In", "In", "In", "P", "P", "P", "P", "P", "B", "B", "B", "B", "B", "B", "B", "B", "Nb", "Nb", "Nb", "Nb", "Nb", "Nb", "Nb", "Nb", "B", "B", "B", "B", "B", "B", "B", "B", "B", "B", "B", "B", "B", "B", "B", "B", "Nb", "Nb", "Nb", "Nb", "Nb", "Nb", "Nb", "Nb", "B", "B", "B", "B", "B", "B", "B", "B", "B", "B", "B", "B", "B", "B", "B", "B", "Nb", "Nb", "Nb", "Nb", "Nb", "Nb", "Nb", "Nb", "B", "B", "B", "B", "B", "B", "B", "B", "B", "B", "B", "B", "B", "B", "B", "B", "Nb", "Nb", "Nb", "Nb", "Nb", "Nb", "Nb", "Nb", "B", "B", "B", "B", "B", "B", "B", "B"], "cartesian_positions_angstrom": [[3.344, 10.957, -16.133], [3.338, 1.566, -16.135], [7.514, 3.131, -16.115], [7.518, 9.387, -16.105], [7.508, 6.255, -16.095], [3.34, 4.694, -16.083], [7.515, 0.0, -16.087], [3.338, 7.827, -16.086], [0.972, 4.697, -15.778], [0.968, 10.975, -15.768], [5.14, -0.004, -15.789], [5.144, 3.134, -15.773], [0.967, 1.546, -15.763], [5.151, 9.377, -15.766], [0.963, 7.827, -15.765], [5.13, 6.263, -15.733], [2.758, -0.001, -15.413], [2.768, 9.398, -15.416], [2.767, 3.119, -15.425], [6.948, 10.959, -15.402], [6.947, 1.567, -15.401], [6.934, 4.705, -15.402], [6.95, 7.808, -15.372], [2.761, 6.271, -15.37], [5.866, 10.927, -13.984], [1.685, 9.43, -13.997], [5.862, 1.591, -13.983], [1.664, 6.213, -13.926], [1.685, 3.134, -13.927], [1.719, 0.002, -13.848], [5.87, 4.679, -13.887], [5.883, 7.831, -13.878], [3.459, 10.942, -13.804], [3.449, 1.584, -13.806], [7.661, 3.146, -13.778], [7.663, 9.386, -13.755], [7.631, 6.214, -13.702], [3.464, 4.661, -13.668], [3.49, 7.847, -13.663], [7.687, 0.0, -13.638], [1.102, 4.671, -13.378], [1.165, 1.577, -13.305], [1.174, 10.945, -13.309], [5.34, 9.408, -13.295], [5.334, 3.108, -13.302], [5.324, 6.255, -13.267], [5.265, 0.002, -12.795], [1.115, 7.777, -12.707], [8.261, 1.753, -11.728], [8.272, 10.826, -11.717], [4.134, 9.586, -11.711], [4.12, 2.934, -11.717], [4.079, 6.251, -11.736], [6.652, 6.209, -10.728], [1.688, 6.353, -10.437], [2.0, 2.145, -10.305], [2.016, 10.4, -10.286], [6.107, 2.111, -10.246], [6.14, 10.359, -10.236], [6.207, 12.504, -8.825], [2.183, 12.542, -8.888], [6.346, 8.195, -8.92], [2.01, 4.259, -8.88], [6.305, 4.274, -8.918], [2.068, 8.343, -8.791], [4.181, 12.531, -7.285], [4.179, 4.231, -7.473], [4.239, 8.31, -7.44], [0.023, 12.529, -7.431], [-0.036, 4.184, -7.358], [-0.015, 8.354, -7.337], [4.172, 2.15, -5.918], [4.177, 6.26, -5.911], [4.181, 10.394, -5.907], [0.002, 2.076, -5.916], [-0.001, 6.262, -5.874], [-0.0, 10.464, -5.907], [6.262, 10.436, -4.428], [6.262, 2.087, -4.428], [6.262, 6.262, -4.428], [2.087, 10.436, -4.428], [2.087, 2.087, -4.428], [2.087, 6.262, -4.428], [6.262, 0.0, -2.952], [6.262, 4.174, -2.952], [6.262, 8.349, -2.952], [2.087, 0.0, -2.952], [2.087, 4.174, -2.952], [2.087, 8.349, -2.952], [0.0, 8.349, -1.476], [0.0, 12.524, -1.476], [0.0, 4.174, -1.476], [4.174, 8.349, -1.476], [4.174, 12.524, -1.476], [4.174, 4.174, -1.476], [0.0, 10.436, 0.0], [0.0, 2.087, 0.0], [0.0, 6.262, 0.0], [4.174, 10.436, 0.0], [4.174, 2.087, 0.0], [4.174, 6.262, 0.0], [2.087, 6.262, 1.476], [2.087, 10.436, 1.476], [2.087, 2.087, 1.476], [6.262, 6.262, 1.476], [6.262, 10.436, 1.476], [6.262, 2.087, 1.476], [2.087, 8.349, 2.952], [2.087, 0.0, 2.952], [2.087, 4.174, 2.952], [6.262, 8.349, 2.952], [6.262, 0.0, 2.952], [6.262, 4.174, 2.952], [4.174, 4.174, 4.428], [4.174, 8.349, 4.428], [4.174, 12.524, 4.428], [0.0, 4.174, 4.428], [0.0, 8.349, 4.428], [0.0, 0.0, 4.428], [4.148, 6.262, 5.808], [4.154, 10.458, 5.942], [4.154, 2.067, 5.942], [-0.022, 6.262, 5.943], [-0.006, 10.411, 5.93], [-0.006, 2.114, 5.93], [6.256, 2.109, 7.423], [6.148, 6.264, 7.331], [6.256, 10.418, 7.424], [2.064, 2.092, 7.451], [2.146, 6.262, 7.332], [2.064, 10.436, 7.45], [5.98, 8.293, 8.872], [5.98, 4.234, 8.871], [1.822, 12.526, 8.952], [2.303, 4.245, 8.896], [2.302, 8.282, 8.893], [6.476, 0.002, 8.918], [8.318, 8.113, 9.758], [-0.031, 4.415, 9.758], [4.172, 0.003, 9.874], [4.135, 4.635, 10.856], [4.13, 7.895, 10.854], [8.258, 0.002, 10.928], [8.189, 6.264, 11.591], [3.929, 10.714, 11.592], [3.936, 1.814, 11.595], [8.121, 2.816, 11.634], [8.126, 9.714, 11.633], [6.898, 6.264, 12.995], [2.738, 10.952, 13.047], [2.739, 1.581, 13.048], [6.904, 3.106, 13.043], [6.908, 9.425, 13.043], [2.816, 4.69, 13.198], [2.816, 7.841, 13.196], [6.992, 12.528, 13.234], [4.616, 6.266, 13.497], [4.669, 12.529, 13.482], [0.503, 7.864, 13.487], [0.502, 4.669, 13.489], [4.662, 9.402, 13.599], [4.662, 3.127, 13.602], [0.495, 10.99, 13.622], [0.497, 1.543, 13.621], [2.268, 6.265, 13.691], [6.417, 4.696, 13.704], [6.416, 7.836, 13.699], [2.27, 12.528, 13.748], [2.27, 3.138, 13.767], [2.271, 9.394, 13.767], [6.439, 10.977, 13.776], [6.44, 1.554, 13.781], [5.364, 7.816, 15.194], [5.362, 4.716, 15.194], [1.176, 6.265, 15.199], [5.352, 1.575, 15.229], [5.352, 10.957, 15.225], [1.184, 9.411, 15.226], [1.183, 3.121, 15.228], [1.21, 12.529, 15.254], [7.156, 6.266, 15.56], [7.158, 9.384, 15.567], [7.157, 3.147, 15.572], [2.984, 1.562, 15.587], [2.984, 10.97, 15.587], [2.985, 4.702, 15.582], [2.985, 7.826, 15.578], [7.172, 12.528, 15.619], [4.788, 6.266, 15.905], [0.603, 7.831, 15.89], [0.604, 4.699, 15.891], [4.778, 12.527, 15.899], [4.791, 9.39, 15.938], [4.791, 3.139, 15.941], [0.618, 10.96, 15.958], [0.616, 1.57, 15.958], [3.669, 12.53, 17.309], [7.838, 10.955, 17.324], [3.662, 3.134, 17.316], [7.838, 1.576, 17.33], [3.669, 6.265, 17.309], [7.836, 4.698, 17.294], [3.663, 9.395, 17.312], [7.837, 7.832, 17.292], [1.306, 3.136, 17.698], [5.475, 1.577, 17.689], [1.294, 6.264, 17.669], [5.474, 4.702, 17.684], [1.304, 9.394, 17.688], [5.472, 7.827, 17.684], [1.297, 12.527, 17.709], [5.475, 10.957, 17.69], [3.107, 1.565, 18.015], [7.28, 12.528, 18.042], [3.103, 4.702, 18.021], [7.284, 3.143, 18.014], [3.103, 7.829, 18.018], [7.277, 6.264, 17.992], [3.104, 10.966, 18.007], [7.283, 9.388, 18.009], [1.99, 1.569, 19.432], [6.164, 12.527, 19.44], [1.986, 4.708, 19.426], [6.161, 3.13, 19.418], [1.984, 7.824, 19.424], [6.165, 6.264, 19.411], [1.986, 10.961, 19.409], [6.159, 9.404, 19.414], [7.967, 4.696, 19.752], [3.787, 3.135, 19.746], [7.964, 7.836, 19.744], [3.79, 6.269, 19.716], [7.961, 10.962, 19.747], [3.781, 9.396, 19.745], [7.961, 1.566, 19.757], [3.798, 12.526, 19.748], [1.43, 3.137, 20.133], [5.609, 1.567, 20.134], [1.429, 6.27, 20.12], [5.597, 4.695, 20.105], [1.428, 9.392, 20.12], [5.598, 7.837, 20.103], [1.421, 12.526, 20.12], [5.605, 10.965, 20.133]]}}, {"contact_face": "(0001)", "contact_strains_percent": [5.8, -1.2], "area_angstrom2": 104.6, "formula": "B96In48Nb60P58", "electron_barrier_eV": 0.23, "hole_barrier_eV": 1.11, "interface_energy_J_per_m2": 0.95, "rough_electron_barriers_at_the_semiconductors_upper_and_lower_faces_from_the_field_in_its_middle_eV": [0.38, 0.08], "k_mesh": [4, 2, 1], "largest_force_eV_per_angstrom": 0.064, "relaxation_settled": true, "thickest_mixed_layer_angstrom": 0.0, "contact_atoms": 156, "contact_atoms_over_3.6_angstrom_from_the_semiconductors": 116, "structure_from_the_learned_potential": {"lattice_angstrom": [[4.174, 8.349, 0.0], [-8.349, 8.349, 0.0], [-2.381, 1.544, 40.32]], "species": ["B", "B", "B", "B", "B", "B", "B", "B", "B", "B", "B", "B", "B", "B", "B", "B", "B", "B", "B", "B", "B", "B", "B", "B", "Nb", "Nb", "Nb", "Nb", "Nb", "Nb", "Nb", "Nb", "Nb", "Nb", "Nb", "Nb", "P", "P", "P", "P", "P", "P", "P", "P", "In", "In", "In", "In", "In", "In", "P", "P", "P", "P", "P", "P", "In", "In", "In", "In", "In", "In", "P", "P", "P", "P", "P", "P", "In", "In", "In", "In", "In", "In", "P", "P", "P", "P", "P", "P", "In", "In", "In", "In", "In", "In", "P", "P", "P", "P", "P", "P", "In", "In", "In", "In", "In", "In", "P", "P", "P", "P", "P", "P", "In", "In", "In", "In", "In", "In", "P", "P", "P", "P", "P", "P", "In", "In", "In", "In", "In", "In", "P", "P", "P", "P", "P", "P", "In", "In", "In", "In", "In", "In", "P", "P", "P", "P", "P", "P", "P", "P", "Nb", "Nb", "Nb", "Nb", "Nb", "Nb", "Nb", "Nb", "Nb", "Nb", "Nb", "Nb", "B", "B", "B", "B", "B", "B", "B", "B", "B", "B", "B", "B", "B", "B", "B", "B", "B", "B", "B", "B", "B", "B", "B", "B", "Nb", "Nb", "Nb", "Nb", "Nb", "Nb", "Nb", "Nb", "Nb", "Nb", "Nb", "Nb", "B", "B", "B", "B", "B", "B", "B", "B", "B", "B", "B", "B", "B", "B", "B", "B", "B", "B", "B", "B", "B", "B", "B", "B", "Nb", "Nb", "Nb", "Nb", "Nb", "Nb", "Nb", "Nb", "Nb", "Nb", "Nb", "Nb", "B", "B", "B", "B", "B", "B", "B", "B", "B", "B", "B", "B", "B", "B", "B", "B", "B", "B", "B", "B", "B", "B", "B", "B", "Nb", "Nb", "Nb", "Nb", "Nb", "Nb", "Nb", "Nb", "Nb", "Nb", "Nb", "Nb"], "cartesian_positions_angstrom": [[-3.932, 16.062, -15.373], [-0.018, 3.104, -15.362], [2.779, 8.649, -15.352], [-0.13, 4.954, -15.348], [-1.77, 5.879, -15.346], [-6.724, 10.52, -15.354], [1.273, 7.73, -15.347], [-3.818, 14.233, -15.347], [-5.223, 11.462, -15.345], [-0.437, 10.514, -15.338], [-4.847, 5.888, -15.339], [-3.465, 8.663, -15.338], [-1.849, 7.752, -15.328], [-6.597, 8.644, -15.333], [-2.174, 13.304, -15.326], [-3.243, 4.956, -15.322], [-0.347, 8.661, -15.319], [-4.961, 7.72, -15.326], [-1.522, 2.166, -15.323], [1.052, 11.449, -15.318], [-3.569, 10.525, -15.315], [-5.34, 13.317, -15.306], [1.378, 5.868, -15.304], [-2.076, 11.458, -15.302], [0.115, 1.212, -13.866], [-0.26, 6.776, -13.832], [-5.064, 9.62, -13.817], [-1.56, 4.028, -13.807], [-3.754, 12.441, -13.79], [-0.551, 12.382, -13.776], [1.487, 3.942, -13.778], [-1.948, 9.614, -13.772], [2.906, 6.861, -13.766], [-6.483, 6.779, -13.772], [1.132, 9.535, -13.759], [-3.34, 6.855, -13.73], [-5.22, 11.43, -12.084], [1.124, 7.575, -12.039], [-4.806, 5.786, -12.02], [-3.605, 8.827, -12.016], [-7.884, 8.028, -11.98], [-0.182, 2.878, -11.963], [-0.205, 10.705, -11.946], [-4.049, 14.168, -11.856], [-1.984, 6.234, -11.105], [1.946, 10.515, -10.421], [-2.124, 10.161, -10.337], [-6.616, 10.519, -10.202], [2.253, 6.328, -10.125], [-2.097, 14.472, -10.016], [-2.198, 4.353, -9.084], [-1.929, 8.045, -8.993], [-6.194, 8.368, -8.822], [2.238, 8.506, -8.797], [-2.2, 12.269, -8.81], [1.967, 4.244, -8.71], [0.091, 0.066, -7.276], [-0.216, 4.272, -7.413], [0.057, 8.342, -7.41], [-0.009, 12.494, -7.446], [-4.004, 8.272, -7.452], [-4.244, 12.464, -7.293], [-0.004, 2.187, -5.906], [-0.007, 6.294, -5.892], [0.01, 10.429, -5.938], [-4.181, 6.22, -5.94], [-4.169, 10.343, -5.917], [-4.169, 14.611, -5.91], [-6.262, 6.262, -4.428], [-6.262, 10.436, -4.428], [2.087, 6.262, -4.428], [-2.087, 2.087, -4.428], [-2.087, 6.262, -4.428], [-2.087, 10.436, -4.428], [-6.262, 8.349, -2.952], [2.087, 4.174, -2.952], [2.087, 8.349, -2.952], [-2.087, 4.174, -2.952], [-2.087, 8.349, -2.952], [-2.087, 12.524, -2.952], [0.0, 12.524, -1.476], [-4.174, 8.349, -1.476], [-4.174, 12.524, -1.476], [0.0, 0.0, -1.476], [0.0, 4.174, -1.476], [0.0, 8.349, -1.476], [-4.174, 6.262, 0.0], [-4.174, 10.436, 0.0], [-4.174, 14.611, 0.0], [0.0, 2.087, 0.0], [0.0, 6.262, 0.0], [0.0, 10.436, 0.0], [-2.087, 2.087, 1.476], [-2.087, 6.262, 1.476], [-2.087, 10.436, 1.476], [-2.087, 14.611, 1.476], [-6.262, 10.436, 1.476], [2.087, 6.262, 1.476], [-2.087, 4.174, 2.952], [-2.087, 8.349, 2.952], [-2.087, 12.524, 2.952], [-6.262, 8.349, 2.952], [2.087, 4.174, 2.952], [2.087, 8.349, 2.952], [0.0, 0.0, 4.428], [0.0, 4.174, 4.428], [0.0, 8.349, 4.428], [-4.174, 4.174, 4.428], [-4.174, 8.349, 4.428], [-4.174, 12.524, 4.428], [0.001, 2.108, 5.91], [-0.004, 6.239, 5.91], [-0.032, 10.458, 5.909], [-4.201, 6.248, 5.916], [-4.147, 10.448, 5.916], [-4.143, 14.588, 5.91], [-2.088, 14.54, 7.445], [-6.243, 10.455, 7.361], [2.109, 6.157, 7.346], [-2.112, 2.197, 7.348], [-2.109, 6.244, 7.365], [-2.087, 10.51, 7.447], [2.086, 8.35, 8.624], [-2.137, 8.342, 8.791], [-6.21, 8.358, 8.79], [-6.18, 12.476, 8.938], [-2.178, 4.222, 8.945], [-2.089, 12.525, 9.05], [0.038, 8.278, 10.082], [-0.041, 0.064, 10.079], [-0.003, 4.171, 10.298], [-4.175, 8.356, 10.454], [-4.178, 12.383, 10.675], [-4.184, 4.318, 10.688], [0.618, 6.327, 11.697], [-0.622, 2.013, 11.698], [-4.547, 14.831, 11.73], [0.372, 10.21, 11.73], [-2.737, 10.218, 11.76], [-5.624, 6.486, 11.76], [-2.458, 6.49, 11.776], [-5.894, 10.212, 11.776], [0.503, 8.334, 13.491], [3.672, 8.361, 13.492], [-2.64, 8.34, 13.507], [-5.71, 8.356, 13.507], [-2.243, 2.731, 13.502], [2.243, 5.615, 13.504], [-1.206, 11.091, 13.513], [-2.968, 13.952, 13.517], [-4.021, 5.56, 13.531], [-4.329, 11.136, 13.532], [-0.912, 5.59, 13.536], [0.91, 2.758, 13.536], [2.031, 9.271, 15.031], [2.142, 7.424, 15.033], [-1.104, 9.269, 15.042], [-7.246, 7.427, 15.043], [-7.352, 9.286, 15.049], [-0.999, 7.41, 15.05], [-4.229, 9.288, 15.061], [-4.122, 7.409, 15.062], [-0.753, 3.717, 15.061], [0.749, 4.631, 15.061], [0.402, 10.198, 15.063], [0.29, 12.053, 15.065], [-4.578, 14.847, 15.064], [-4.468, 12.993, 15.066], [-1.339, 12.968, 15.07], [-0.641, 1.866, 15.067], [0.639, 6.481, 15.068], [-2.388, 4.607, 15.069], [-2.838, 12.078, 15.071], [-5.965, 12.09, 15.07], [-2.73, 10.221, 15.083], [-5.621, 6.476, 15.083], [-2.499, 6.47, 15.089], [-5.852, 10.227, 15.089], [0.871, 2.79, 16.713], [-5.738, 8.352, 16.706], [-4.002, 5.557, 16.722], [-2.26, 2.776, 16.708], [3.654, 8.354, 16.697], [-2.959, 13.92, 16.715], [-1.215, 11.128, 16.714], [0.522, 8.346, 16.697], [2.261, 5.574, 16.708], [-4.346, 11.143, 16.722], [-2.61, 8.348, 16.706], [-0.871, 5.561, 16.713], [-5.858, 10.208, 18.372], [-4.119, 7.423, 18.37], [-2.379, 4.634, 18.376], [-0.64, 1.855, 18.37], [-7.251, 7.428, 18.369], [-1.337, 12.986, 18.377], [0.404, 10.2, 18.369], [2.142, 7.426, 18.367], [-4.468, 12.992, 18.378], [-2.727, 10.203, 18.372], [-0.989, 7.422, 18.368], [0.751, 4.64, 18.375], [-5.971, 12.066, 18.376], [-4.23, 9.278, 18.371], [-2.491, 6.493, 18.372], [-0.752, 3.71, 18.375], [-7.361, 9.279, 18.368], [-5.622, 6.496, 18.373], [0.293, 12.056, 18.377], [2.032, 9.274, 18.367], [-4.579, 14.849, 18.37], [-2.838, 12.062, 18.378], [-1.099, 9.272, 18.369], [0.639, 6.496, 18.37], [0.871, 2.787, 20.026], [-5.739, 8.354, 20.027], [-4.0, 5.568, 20.023], [-2.26, 2.782, 20.023], [3.654, 8.352, 20.026], [-2.956, 13.92, 20.025], [-1.217, 11.132, 20.025], [0.522, 8.35, 20.025], [2.262, 5.571, 20.026], [-4.347, 11.137, 20.026], [-2.609, 8.351, 20.023], [-0.869, 5.568, 20.026], [-5.856, 10.21, 21.682], [-4.12, 7.422, 21.677], [-2.38, 4.639, 21.679], [-0.638, 1.857, 21.684], [-7.247, 7.423, 21.68], [-1.336, 12.988, 21.678], [0.403, 10.202, 21.678], [2.144, 7.422, 21.682], [-4.466, 12.992, 21.686], [-2.728, 10.207, 21.68], [-0.99, 7.422, 21.68], [0.753, 4.641, 21.686], [-5.966, 12.064, 21.684], [-4.229, 9.281, 21.68], [-2.493, 6.495, 21.678], [-0.75, 3.713, 21.68], [-7.359, 9.281, 21.679], [-5.622, 6.496, 21.678], [0.291, 12.058, 21.68], [2.032, 9.275, 21.681], [-4.575, 14.844, 21.681], [-2.838, 12.062, 21.681], [-1.101, 9.276, 21.682], [0.64, 6.494, 21.682], [0.88, 2.786, 23.341], [-5.736, 8.357, 23.337], [-4.007, 5.569, 23.336], [-2.265, 2.784, 23.331], [3.664, 8.346, 23.339], [-2.949, 13.918, 23.348], [-1.22, 11.132, 23.339], [0.518, 8.346, 23.342], [2.265, 5.576, 23.347], [-4.34, 11.14, 23.346], [-2.616, 8.351, 23.342], [-0.875, 5.574, 23.34]]}, "structure_relaxed_in_r2scan": {"lattice_angstrom": [[4.174, 8.349, 0.0], [-8.349, 8.349, 0.0], [-2.374, 1.543, 40.226]], "species": ["B", "B", "B", "B", "B", "B", "B", "B", "B", "B", "B", "B", "B", "B", "B", "B", "B", "B", "B", "B", "B", "B", "B", "B", "Nb", "Nb", "Nb", "Nb", "Nb", "Nb", "Nb", "Nb", "Nb", "Nb", "Nb", "Nb", "P", "P", "P", "P", "P", "P", "P", "P", "In", "In", "In", "In", "In", "In", "P", "P", "P", "P", "P", "P", "In", "In", "In", "In", "In", "In", "P", "P", "P", "P", "P", "P", "In", "In", "In", "In", "In", "In", "P", "P", "P", "P", "P", "P", "In", "In", "In", "In", "In", "In", "P", "P", "P", "P", "P", "P", "In", "In", "In", "In", "In", "In", "P", "P", "P", "P", "P", "P", "In", "In", "In", "In", "In", "In", "P", "P", "P", "P", "P", "P", "In", "In", "In", "In", "In", "In", "P", "P", "P", "P", "P", "P", "In", "In", "In", "In", "In", "In", "P", "P", "P", "P", "P", "P", "P", "P", "Nb", "Nb", "Nb", "Nb", "Nb", "Nb", "Nb", "Nb", "Nb", "Nb", "Nb", "Nb", "B", "B", "B", "B", "B", "B", "B", "B", "B", "B", "B", "B", "B", "B", "B", "B", "B", "B", "B", "B", "B", "B", "B", "B", "Nb", "Nb", "Nb", "Nb", "Nb", "Nb", "Nb", "Nb", "Nb", "Nb", "Nb", "Nb", "B", "B", "B", "B", "B", "B", "B", "B", "B", "B", "B", "B", "B", "B", "B", "B", "B", "B", "B", "B", "B", "B", "B", "B", "Nb", "Nb", "Nb", "Nb", "Nb", "Nb", "Nb", "Nb", "Nb", "Nb", "Nb", "Nb", "B", "B", "B", "B", "B", "B", "B", "B", "B", "B", "B", "B", "B", "B", "B", "B", "B", "B", "B", "B", "B", "B", "B", "B", "Nb", "Nb", "Nb", "Nb", "Nb", "Nb", "Nb", "Nb", "Nb", "Nb", "Nb", "Nb"], "cartesian_positions_angstrom": [[-3.943, 16.067, -15.351], [-0.034, 3.11, -15.354], [2.775, 8.642, -15.304], [-0.137, 4.948, -15.315], [-1.782, 5.864, -15.299], [-6.737, 10.538, -15.33], [1.264, 7.736, -15.334], [-3.829, 14.236, -15.335], [-5.229, 11.457, -15.349], [-0.443, 10.505, -15.333], [-4.868, 5.893, -15.339], [-3.48, 8.657, -15.341], [-1.854, 7.75, -15.296], [-6.622, 8.646, -15.31], [-2.186, 13.302, -15.302], [-3.248, 4.951, -15.28], [-0.355, 8.655, -15.272], [-4.974, 7.716, -15.311], [-1.532, 2.16, -15.291], [1.038, 11.447, -15.292], [-3.582, 10.518, -15.3], [-5.329, 13.315, -15.3], [1.36, 5.876, -15.28], [-2.094, 11.454, -15.277], [0.105, 1.237, -13.839], [-0.256, 6.774, -13.831], [-5.069, 9.613, -13.82], [-1.561, 3.976, -13.795], [-3.787, 12.436, -13.778], [-0.569, 12.378, -13.792], [1.507, 3.951, -13.782], [-1.971, 9.612, -13.769], [2.883, 6.856, -13.74], [-6.502, 6.777, -13.758], [1.106, 9.544, -13.693], [-3.38, 6.866, -13.706], [-5.209, 11.394, -12.08], [1.098, 7.56, -12.005], [-4.808, 5.763, -12.026], [-3.636, 8.78, -12.005], [-7.934, 8.024, -11.962], [-0.044, 2.984, -11.969], [-0.347, 10.716, -11.968], [-4.038, 14.133, -11.853], [-1.945, 6.231, -11.088], [1.95, 10.433, -10.61], [-2.199, 10.179, -10.315], [-6.597, 10.527, -10.161], [2.27, 6.335, -10.125], [-2.085, 14.512, -10.031], [-2.185, 4.268, -9.157], [-1.927, 8.048, -8.982], [-6.183, 8.377, -8.798], [2.257, 8.516, -8.819], [-2.216, 12.306, -8.813], [1.975, 4.265, -8.696], [0.088, 0.074, -7.279], [-0.235, 4.265, -7.434], [0.082, 8.341, -7.426], [0.015, 12.483, -7.487], [-3.992, 8.273, -7.434], [-4.239, 12.485, -7.281], [-0.003, 2.192, -5.897], [-0.011, 6.291, -5.897], [0.011, 10.431, -5.94], [-4.176, 6.205, -5.941], [-4.168, 10.354, -5.906], [-4.17, 14.627, -5.893], [-6.262, 6.262, -4.428], [-6.262, 10.436, -4.428], [2.087, 6.262, -4.428], [-2.087, 2.087, -4.428], [-2.087, 6.262, -4.428], [-2.087, 10.436, -4.428], [-6.262, 8.349, -2.952], [2.087, 4.174, -2.952], [2.087, 8.349, -2.952], [-2.087, 4.174, -2.952], [-2.087, 8.349, -2.952], [-2.087, 12.524, -2.952], [0.0, 12.524, -1.476], [-4.174, 8.349, -1.476], [-4.174, 12.524, -1.476], [0.0, 0.0, -1.476], [0.0, 4.174, -1.476], [0.0, 8.349, -1.476], [-4.174, 6.262, 0.0], [-4.174, 10.436, 0.0], [-4.174, 14.611, 0.0], [0.0, 2.087, 0.0], [0.0, 6.262, 0.0], [0.0, 10.436, 0.0], [-2.087, 2.087, 1.476], [-2.087, 6.262, 1.476], [-2.087, 10.436, 1.476], [-2.087, 14.611, 1.476], [-6.262, 10.436, 1.476], [2.087, 6.262, 1.476], [-2.087, 4.174, 2.952], [-2.087, 8.349, 2.952], [-2.087, 12.524, 2.952], [-6.262, 8.349, 2.952], [2.087, 4.174, 2.952], [2.087, 8.349, 2.952], [0.0, 0.0, 4.428], [0.0, 4.174, 4.428], [0.0, 8.349, 4.428], [-4.174, 4.174, 4.428], [-4.174, 8.349, 4.428], [-4.174, 12.524, 4.428], [0.002, 2.107, 5.91], [-0.004, 6.242, 5.91], [-0.034, 10.454, 5.905], [-4.206, 6.252, 5.911], [-4.142, 10.446, 5.911], [-4.141, 14.593, 5.906], [-2.092, 14.55, 7.463], [-6.237, 10.449, 7.369], [2.114, 6.155, 7.357], [-2.116, 2.19, 7.359], [-2.113, 6.245, 7.372], [-2.083, 10.496, 7.463], [2.088, 8.346, 8.649], [-2.13, 8.331, 8.831], [-6.212, 8.365, 8.831], [-6.146, 12.473, 8.947], [-2.21, 4.221, 8.951], [-2.091, 12.523, 9.057], [0.053, 8.254, 10.141], [-0.048, 0.083, 10.137], [-0.003, 4.168, 10.234], [-4.169, 8.346, 10.492], [-4.148, 12.394, 10.716], [-4.214, 4.298, 10.719], [0.63, 6.265, 11.726], [-0.632, 2.068, 11.727], [-4.581, 14.864, 11.777], [0.411, 10.178, 11.775], [-2.71, 10.215, 11.787], [-5.639, 6.484, 11.785], [-2.444, 6.439, 11.806], [-5.911, 10.246, 11.809], [0.515, 8.319, 13.521], [3.652, 8.381, 13.522], [-2.647, 8.34, 13.512], [-5.711, 8.353, 13.511], [-2.24, 2.719, 13.534], [2.239, 5.634, 13.534], [-1.184, 11.077, 13.512], [-2.992, 13.973, 13.517], [-4.03, 5.571, 13.545], [-4.324, 11.127, 13.539], [-0.91, 5.603, 13.579], [0.904, 2.748, 13.575], [2.028, 9.276, 15.044], [2.142, 7.42, 15.043], [-1.1, 9.265, 15.028], [-7.256, 7.434, 15.032], [-7.351, 9.288, 15.049], [-1.004, 7.412, 15.052], [-4.228, 9.294, 15.051], [-4.127, 7.408, 15.053], [-0.748, 3.719, 15.089], [0.748, 4.629, 15.088], [0.399, 10.19, 15.089], [0.29, 12.056, 15.084], [-4.578, 14.857, 15.088], [-4.468, 12.99, 15.082], [-1.339, 12.963, 15.077], [-0.648, 1.865, 15.099], [0.647, 6.484, 15.1], [-2.389, 4.604, 15.085], [-2.842, 12.085, 15.073], [-5.962, 12.093, 15.077], [-2.732, 10.217, 15.098], [-5.622, 6.481, 15.097], [-2.501, 6.481, 15.108], [-5.853, 10.219, 15.109], [0.868, 2.79, 16.744], [-5.749, 8.352, 16.708], [-4.009, 5.553, 16.746], [-2.267, 2.781, 16.746], [3.651, 8.354, 16.698], [-2.956, 13.921, 16.738], [-1.219, 11.132, 16.736], [0.516, 8.345, 16.7], [2.265, 5.562, 16.747], [-4.346, 11.143, 16.746], [-2.606, 8.342, 16.711], [-0.868, 5.557, 16.744], [-5.862, 10.2, 18.364], [-4.122, 7.417, 18.343], [-2.382, 4.636, 18.353], [-0.645, 1.85, 18.365], [-7.252, 7.424, 18.34], [-1.339, 12.983, 18.349], [0.398, 10.199, 18.362], [2.144, 7.42, 18.338], [-4.471, 12.989, 18.356], [-2.732, 10.2, 18.358], [-0.993, 7.417, 18.348], [0.746, 4.638, 18.356], [-5.97, 12.061, 18.352], [-4.233, 9.282, 18.346], [-2.49, 6.496, 18.361], [-0.75, 3.711, 18.354], [-7.361, 9.282, 18.347], [-5.623, 6.498, 18.362], [0.295, 12.053, 18.355], [2.031, 9.275, 18.339], [-4.576, 14.851, 18.362], [-2.837, 12.06, 18.351], [-1.1, 9.275, 18.34], [0.646, 6.497, 18.367], [0.862, 2.79, 20.003], [-5.736, 8.344, 19.976], [-4.008, 5.565, 19.989], [-2.262, 2.778, 19.995], [3.646, 8.353, 19.98], [-2.955, 13.911, 19.989], [-1.216, 11.128, 19.995], [0.524, 8.345, 19.978], [2.269, 5.564, 20.004], [-4.346, 11.135, 20.005], [-2.618, 8.352, 19.976], [-0.868, 5.568, 19.999], [-5.859, 10.199, 21.637], [-4.122, 7.417, 21.626], [-2.389, 4.634, 21.624], [-0.644, 1.854, 21.645], [-7.248, 7.42, 21.629], [-1.34, 12.983, 21.631], [0.398, 10.2, 21.633], [2.144, 7.419, 21.63], [-4.464, 12.985, 21.644], [-2.734, 10.201, 21.638], [-0.995, 7.422, 21.633], [0.748, 4.639, 21.628], [-5.964, 12.059, 21.63], [-4.229, 9.281, 21.628], [-2.493, 6.497, 21.628], [-0.752, 3.712, 21.635], [-7.358, 9.278, 21.628], [-5.621, 6.491, 21.632], [0.289, 12.06, 21.638], [2.031, 9.276, 21.63], [-4.571, 14.844, 21.631], [-2.837, 12.061, 21.631], [-1.099, 9.272, 21.627], [0.642, 6.496, 21.64], [0.869, 2.786, 23.264], [-5.736, 8.352, 23.244], [-4.02, 5.567, 23.246], [-2.266, 2.782, 23.262], [3.654, 8.349, 23.243], [-2.956, 13.912, 23.262], [-1.208, 11.119, 23.263], [0.52, 8.336, 23.259], [2.278, 5.556, 23.267], [-4.341, 11.139, 23.277], [-2.62, 8.347, 23.263], [-0.883, 5.582, 23.258]]}}, {"contact_face": "(10-10)", "contact_strains_percent": [6.4, -0.7], "area_angstrom2": 87.1, "formula": "B78In40Nb48P47", "electron_barrier_eV": 0.34, "hole_barrier_eV": 0.99, "interface_energy_J_per_m2": 1.11, "k_mesh": [4, 4, 1], "largest_force_eV_per_angstrom": 0.098, "relaxation_settled": true, "thickest_mixed_layer_angstrom": 0.0, "contact_atoms": 126, "contact_atoms_over_3.6_angstrom_from_the_semiconductors": 84, "structure_from_the_learned_potential": {"lattice_angstrom": [[4.174, 8.349, 0.0], [-8.349, 4.174, 0.0], [2.842, 2.551, 39.86]], "species": ["Nb", "Nb", "Nb", "Nb", "Nb", "Nb", "Nb", "Nb", "B", "B", "B", "B", "B", "B", "B", "B", "B", "B", "B", "B", "B", "B", "B", "Nb", "Nb", "Nb", "Nb", "Nb", "Nb", "Nb", "Nb", "P", "P", "P", "P", "P", "P", "In", "In", "In", "In", "In", "P", "P", "P", "P", "P", "In", "In", "In", "In", "In", "P", "P", "P", "P", "P", "In", "In", "In", "In", "In", "P", "P", "P", "P", "P", "In", "In", "In", "In", "In", "P", "P", "P", "P", "P", "In", "In", "In", "In", "In", "P", "P", "P", "P", "P", "In", "In", "In", "In", "In", "P", "P", "P", "P", "P", "In", "In", "In", "In", "In", "P", "P", "P", "P", "P", "In", "In", "In", "In", "In", "P", "P", "P", "P", "P", "P", "Nb", "Nb", "Nb", "Nb", "Nb", "Nb", "Nb", "Nb", "B", "B", "B", "B", "B", "B", "B", "B", "B", "B", "B", "B", "B", "B", "B", "Nb", "Nb", "Nb", "Nb", "Nb", "Nb", "Nb", "Nb", "B", "B", "B", "B", "B", "B", "B", "B", "B", "B", "B", "B", "B", "B", "B", "B", "Nb", "Nb", "Nb", "Nb", "Nb", "Nb", "Nb", "Nb", "B", "B", "B", "B", "B", "B", "B", "B", "B", "B", "B", "B", "B", "B", "B", "B", "Nb", "Nb", "Nb", "Nb", "Nb", "Nb", "Nb", "Nb", "B", "B", "B", "B", "B", "B", "B", "B", "B", "B", "B", "B", "B", "B", "B", "B"], "cartesian_positions_angstrom": [[-2.169, 7.507, -15.969], [-1.116, 4.382, -15.97], [-0.104, 1.244, -15.958], [-3.241, 10.632, -15.956], [1.988, 5.404, -15.956], [-5.316, 6.431, -15.954], [0.936, 8.566, -15.953], [-4.289, 3.356, -15.947], [-3.145, 5.431, -15.105], [-2.189, 2.309, -15.092], [-4.281, 8.513, -15.078], [3.017, 7.506, -15.078], [-1.157, 9.625, -15.072], [-0.082, 6.47, -15.073], [-6.437, 4.338, -15.06], [0.967, 3.312, -15.06], [0.408, 10.152, -14.242], [-2.713, 9.049, -14.232], [-0.606, 2.834, -14.233], [-3.781, 12.192, -14.198], [-1.652, 5.935, -14.195], [1.49, 7.002, -14.185], [-5.824, 7.983, -14.135], [2.518, 9.12, -13.425], [-2.71, 3.85, -13.415], [-3.726, 6.908, -13.398], [-4.808, 10.1, -13.397], [-0.588, 8.019, -13.373], [0.426, 4.976, -13.365], [-6.874, 5.916, -13.322], [-1.69, 11.151, -13.279], [-4.733, 4.914, -12.268], [-2.807, 8.934, -12.244], [-0.552, 2.935, -12.183], [-3.864, 12.187, -12.185], [0.422, 10.054, -12.15], [-0.12, 6.48, -11.421], [2.295, 6.098, -10.67], [-2.45, 6.289, -10.471], [-6.34, 6.237, -10.445], [-1.874, 10.579, -10.273], [-2.051, 2.052, -10.118], [2.172, 8.167, -8.934], [-6.223, 8.335, -8.942], [-2.172, 4.235, -8.836], [-2.109, 8.383, -8.873], [-6.27, 4.27, -8.774], [0.028, 8.296, -7.46], [-4.193, 4.167, -7.291], [-4.184, 8.378, -7.395], [-0.023, 0.007, -7.333], [0.024, 4.198, -7.456], [-4.171, 2.026, -5.921], [-4.17, 6.293, -5.898], [-4.181, 10.437, -5.89], [-0.004, 2.125, -5.921], [0.006, 6.248, -5.931], [2.087, 6.262, -4.428], [-2.087, 2.087, -4.428], [-2.087, 6.262, -4.428], [-2.087, 10.436, -4.428], [-6.262, 6.262, -4.428], [2.087, 8.349, -2.952], [-2.087, 4.174, -2.952], [-2.087, 8.349, -2.952], [-6.262, 4.174, -2.952], [2.087, 4.174, -2.952], [-4.174, 8.349, -1.476], [0.0, 0.0, -1.476], [0.0, 4.174, -1.476], [0.0, 8.349, -1.476], [-4.174, 4.174, -1.476], [-4.174, 10.436, 0.0], [0.0, 2.087, 0.0], [0.0, 6.262, 0.0], [-4.174, 2.087, 0.0], [-4.174, 6.262, 0.0], [-2.087, 6.262, 1.476], [-2.087, 10.436, 1.476], [-6.262, 6.262, 1.476], [2.087, 6.262, 1.476], [-2.087, 2.087, 1.476], [-2.087, 8.349, 2.952], [-6.262, 4.174, 2.952], [2.087, 4.174, 2.952], [2.087, 8.349, 2.952], [-2.087, 4.174, 2.952], [0.0, 4.174, 4.428], [0.0, 8.349, 4.428], [-4.174, 4.174, 4.428], [-4.174, 8.349, 4.428], [0.0, 0.0, 4.428], [-0.031, 6.259, 5.921], [-4.142, 2.084, 5.896], [-4.144, 6.264, 5.928], [-4.224, 10.434, 5.921], [0.013, 2.09, 5.893], [-6.254, 6.261, 7.359], [2.022, 6.215, 7.426], [-2.055, 2.086, 7.382], [-2.072, 6.276, 7.462], [-2.085, 10.455, 7.304], [2.119, 8.343, 8.84], [-6.163, 4.165, 8.828], [-2.025, 8.454, 8.867], [-2.081, 4.145, 8.906], [1.913, 4.09, 8.916], [-4.23, 8.488, 10.122], [-4.081, 12.226, 10.266], [-4.135, 4.329, 10.445], [0.08, 8.736, 10.483], [-0.146, 3.961, 10.637], [0.134, 6.383, 11.417], [-3.399, 6.888, 12.156], [-6.651, 5.96, 12.174], [-4.607, 10.042, 12.202], [-1.405, 11.024, 12.2], [2.659, 9.088, 12.212], [-3.494, 12.15, 13.279], [-4.538, 4.852, 13.32], [1.658, 6.869, 13.342], [0.638, 10.027, 13.353], [-1.377, 5.92, 13.356], [-0.39, 2.727, 13.372], [-5.593, 7.956, 13.38], [-2.472, 9.064, 13.402], [-2.462, 3.794, 14.105], [-0.392, 7.987, 14.151], [0.646, 4.802, 14.17], [-6.642, 5.889, 14.183], [-3.512, 6.974, 14.194], [2.752, 8.96, 14.2], [-1.401, 11.112, 14.205], [-4.016, 3.281, 15.036], [-0.921, 4.307, 15.039], [0.14, 1.157, 15.043], [-5.068, 6.42, 15.048], [1.177, 8.473, 15.049], [-1.949, 7.462, 15.054], [-2.923, 10.606, 15.059], [2.142, 5.323, 15.059], [-4.049, 8.52, 15.926], [-6.109, 4.322, 15.926], [-2.99, 5.361, 15.929], [3.278, 7.422, 15.932], [0.124, 6.397, 15.935], [-1.951, 2.223, 15.934], [1.171, 3.258, 15.938], [-0.896, 9.547, 15.943], [-1.959, 7.455, 16.828], [-0.916, 4.308, 16.825], [2.211, 5.353, 16.82], [-5.075, 6.412, 16.823], [-4.027, 3.278, 16.821], [1.184, 8.482, 16.825], [0.137, 1.168, 16.821], [-2.987, 10.586, 16.821], [-3.522, 6.943, 17.7], [-2.473, 3.794, 17.711], [0.649, 4.832, 17.716], [-6.647, 5.877, 17.71], [-1.423, 11.104, 17.716], [-0.386, 7.969, 17.712], [2.753, 8.99, 17.697], [-4.562, 10.055, 17.705], [-4.556, 4.843, 18.59], [0.664, 10.057, 18.596], [-0.388, 2.747, 18.597], [-3.512, 12.133, 18.59], [-2.476, 9.02, 18.596], [-1.435, 5.885, 18.596], [1.705, 6.917, 18.591], [-5.607, 7.975, 18.594], [-3.522, 6.93, 19.472], [-2.475, 3.797, 19.476], [0.648, 4.836, 19.478], [-6.65, 5.878, 19.473], [-1.423, 11.099, 19.479], [-0.386, 7.969, 19.473], [2.75, 9.005, 19.47], [-4.559, 10.051, 19.473], [-5.089, 6.403, 20.356], [-4.038, 3.274, 20.361], [-0.916, 4.321, 20.364], [0.136, 1.181, 20.357], [-2.992, 10.57, 20.365], [-1.956, 7.447, 20.363], [1.188, 8.49, 20.353], [2.223, 5.358, 20.359], [-6.126, 4.312, 21.24], [-0.905, 9.527, 21.239], [-1.951, 2.234, 21.233], [3.274, 7.442, 21.234], [-4.036, 8.483, 21.239], [-3.002, 5.372, 21.238], [0.132, 6.411, 21.237], [1.176, 3.277, 21.236], [-5.09, 6.4, 22.119], [-4.042, 3.274, 22.124], [-0.922, 4.34, 22.136], [0.135, 1.183, 22.122], [-2.988, 10.551, 22.138], [-1.956, 7.447, 22.134], [1.189, 8.491, 22.11], [2.228, 5.358, 22.121], [-6.654, 5.88, 23.005], [-1.435, 11.081, 23.011], [-2.482, 3.812, 23.012], [2.756, 9.016, 23.003], [-4.547, 10.042, 23.018], [-3.533, 6.917, 23.031], [-0.376, 7.971, 23.004], [0.651, 4.851, 23.0]]}, "structure_relaxed_in_r2scan": {"lattice_angstrom": [[4.174, 8.349, 0.0], [-8.349, 4.174, 0.0], [2.834, 2.537, 39.906]], "species": ["Nb", "Nb", "Nb", "Nb", "Nb", "Nb", "Nb", "Nb", "B", "B", "B", "B", "B", "B", "B", "B", "B", "B", "B", "B", "B", "B", "B", "Nb", "Nb", "Nb", "Nb", "Nb", "Nb", "Nb", "Nb", "P", "P", "P", "P", "P", "P", "In", "In", "In", "In", "In", "P", "P", "P", "P", "P", "In", "In", "In", "In", "In", "P", "P", "P", "P", "P", "In", "In", "In", "In", "In", "P", "P", "P", "P", "P", "In", "In", "In", "In", "In", "P", "P", "P", "P", "P", "In", "In", "In", "In", "In", "P", "P", "P", "P", "P", "In", "In", "In", "In", "In", "P", "P", "P", "P", "P", "In", "In", "In", "In", "In", "P", "P", "P", "P", "P", "In", "In", "In", "In", "In", "P", "P", "P", "P", "P", "P", "Nb", "Nb", "Nb", "Nb", "Nb", "Nb", "Nb", "Nb", "B", "B", "B", "B", "B", "B", "B", "B", "B", "B", "B", "B", "B", "B", "B", "Nb", "Nb", "Nb", "Nb", "Nb", "Nb", "Nb", "Nb", "B", "B", "B", "B", "B", "B", "B", "B", "B", "B", "B", "B", "B", "B", "B", "B", "Nb", "Nb", "Nb", "Nb", "Nb", "Nb", "Nb", "Nb", "B", "B", "B", "B", "B", "B", "B", "B", "B", "B", "B", "B", "B", "B", "B", "B", "Nb", "Nb", "Nb", "Nb", "Nb", "Nb", "Nb", "Nb", "B", "B", "B", "B", "B", "B", "B", "B", "B", "B", "B", "B", "B", "B", "B", "B"], "cartesian_positions_angstrom": [[-2.166, 7.52, -15.982], [-1.125, 4.369, -15.988], [-0.1, 1.258, -15.982], [-3.212, 10.659, -15.981], [2.008, 5.423, -15.959], [-5.307, 6.447, -15.976], [0.95, 8.6, -15.97], [-4.271, 3.354, -15.974], [-3.141, 5.428, -15.11], [-2.18, 2.315, -15.086], [-4.279, 8.537, -15.09], [3.02, 7.525, -15.078], [-1.152, 9.644, -15.09], [-0.071, 6.488, -15.064], [-6.408, 4.359, -15.062], [0.98, 3.32, -15.077], [0.407, 10.173, -14.221], [-2.707, 9.071, -14.23], [-0.597, 2.839, -14.231], [-3.77, 12.212, -14.2], [-1.645, 5.935, -14.176], [1.493, 7.019, -14.156], [-5.823, 7.992, -14.122], [2.52, 9.118, -13.395], [-2.71, 3.859, -13.389], [-3.719, 6.938, -13.438], [-4.814, 10.104, -13.409], [-0.582, 8.043, -13.392], [0.451, 4.96, -13.383], [-6.884, 5.939, -13.352], [-1.697, 11.156, -13.287], [-4.74, 4.943, -12.275], [-2.806, 8.909, -12.229], [-0.53, 2.949, -12.169], [-3.851, 12.19, -12.158], [0.406, 10.053, -12.109], [-0.129, 6.513, -11.439], [2.27, 6.068, -10.695], [-2.419, 6.321, -10.439], [-6.353, 6.177, -10.41], [-1.851, 10.586, -10.27], [-2.026, 2.015, -10.123], [2.172, 8.138, -8.932], [-6.232, 8.308, -8.958], [-2.172, 4.216, -8.866], [-2.106, 8.409, -8.863], [-6.268, 4.24, -8.736], [0.034, 8.287, -7.461], [-4.166, 4.159, -7.284], [-4.191, 8.372, -7.398], [-0.036, -0.005, -7.32], [0.013, 4.186, -7.464], [-4.17, 2.018, -5.914], [-4.169, 6.29, -5.895], [-4.184, 10.425, -5.88], [-0.008, 2.121, -5.917], [0.006, 6.24, -5.93], [2.087, 6.262, -4.428], [-2.087, 2.087, -4.428], [-2.087, 6.262, -4.428], [-2.087, 10.436, -4.428], [-6.262, 6.262, -4.428], [2.087, 8.349, -2.952], [-2.087, 4.174, -2.952], [-2.087, 8.349, -2.952], [-6.262, 4.174, -2.952], [2.087, 4.174, -2.952], [-4.174, 8.349, -1.476], [0.0, 0.0, -1.476], [0.0, 4.174, -1.476], [0.0, 8.349, -1.476], [-4.174, 4.174, -1.476], [-4.174, 10.436, 0.0], [0.0, 2.087, 0.0], [0.0, 6.262, 0.0], [-4.174, 2.087, 0.0], [-4.174, 6.262, 0.0], [-2.087, 6.262, 1.476], [-2.087, 10.436, 1.476], [-6.262, 6.262, 1.476], [2.087, 6.262, 1.476], [-2.087, 2.087, 1.476], [-2.087, 8.349, 2.952], [-6.262, 4.174, 2.952], [2.087, 4.174, 2.952], [2.087, 8.349, 2.952], [-2.087, 4.174, 2.952], [0.0, 4.174, 4.428], [0.0, 8.349, 4.428], [-4.174, 4.174, 4.428], [-4.174, 8.349, 4.428], [0.0, 0.0, 4.428], [-0.03, 6.26, 5.917], [-4.136, 2.083, 5.889], [-4.144, 6.267, 5.918], [-4.234, 10.434, 5.909], [0.004, 2.095, 5.885], [-6.258, 6.278, 7.341], [2.02, 6.222, 7.432], [-2.055, 2.09, 7.39], [-2.076, 6.281, 7.457], [-2.088, 10.436, 7.278], [2.16, 8.349, 8.848], [-6.185, 4.159, 8.773], [-2.05, 8.455, 8.86], [-2.091, 4.157, 8.92], [1.901, 4.097, 8.911], [-4.248, 8.489, 10.127], [-4.046, 12.221, 10.28], [-4.181, 4.36, 10.381], [0.084, 8.71, 10.418], [-0.155, 4.012, 10.652], [0.169, 6.413, 11.425], [-3.39, 6.858, 12.128], [-6.653, 5.957, 12.147], [-4.584, 10.052, 12.168], [-1.414, 11.02, 12.164], [2.624, 9.113, 12.184], [-3.502, 12.176, 13.27], [-4.531, 4.847, 13.311], [1.67, 6.892, 13.352], [0.632, 10.034, 13.37], [-1.387, 5.899, 13.361], [-0.384, 2.727, 13.366], [-5.586, 7.958, 13.356], [-2.449, 9.043, 13.38], [-2.457, 3.799, 14.077], [-0.395, 7.993, 14.109], [0.668, 4.794, 14.122], [-6.631, 5.882, 14.174], [-3.514, 6.967, 14.179], [2.754, 8.959, 14.182], [-1.417, 11.119, 14.192], [-4.011, 3.29, 15.028], [-0.908, 4.301, 15.022], [0.154, 1.169, 15.044], [-5.071, 6.412, 15.042], [1.167, 8.483, 15.047], [-1.939, 7.45, 15.042], [-2.961, 10.592, 15.04], [2.168, 5.332, 15.046], [-4.034, 8.502, 15.926], [-6.119, 4.325, 15.945], [-3.001, 5.35, 15.933], [3.277, 7.435, 15.948], [0.147, 6.398, 15.924], [-1.946, 2.227, 15.934], [1.192, 3.258, 15.939], [-0.916, 9.541, 15.948], [-1.944, 7.459, 16.822], [-0.904, 4.311, 16.82], [2.226, 5.356, 16.81], [-5.077, 6.41, 16.823], [-4.037, 3.277, 16.822], [1.178, 8.473, 16.829], [0.149, 1.172, 16.82], [-2.993, 10.583, 16.81], [-3.516, 6.947, 17.699], [-2.471, 3.8, 17.711], [0.655, 4.837, 17.717], [-6.644, 5.88, 17.72], [-1.424, 11.099, 17.725], [-0.378, 7.963, 17.713], [2.756, 8.987, 17.701], [-4.552, 10.051, 17.71], [-4.56, 4.84, 18.603], [0.668, 10.062, 18.605], [-0.391, 2.744, 18.612], [-3.516, 12.138, 18.6], [-2.472, 9.008, 18.618], [-1.433, 5.886, 18.611], [1.715, 6.908, 18.618], [-5.61, 7.974, 18.612], [-3.52, 6.931, 19.48], [-2.47, 3.802, 19.481], [0.652, 4.833, 19.485], [-6.648, 5.88, 19.484], [-1.419, 11.097, 19.492], [-0.379, 7.969, 19.479], [2.752, 9.006, 19.482], [-4.551, 10.046, 19.485], [-5.09, 6.402, 20.379], [-4.04, 3.275, 20.382], [-0.912, 4.32, 20.379], [0.138, 1.182, 20.383], [-2.986, 10.574, 20.387], [-1.949, 7.45, 20.379], [1.191, 8.49, 20.375], [2.232, 5.357, 20.38], [-6.117, 4.315, 21.263], [-0.898, 9.528, 21.255], [-1.952, 2.232, 21.255], [3.274, 7.438, 21.256], [-4.036, 8.479, 21.252], [-3.005, 5.371, 21.258], [0.135, 6.406, 21.25], [1.181, 3.276, 21.262], [-5.09, 6.407, 22.15], [-4.043, 3.273, 22.149], [-0.921, 4.345, 22.163], [0.139, 1.19, 22.155], [-2.982, 10.551, 22.167], [-1.944, 7.444, 22.156], [1.196, 8.485, 22.142], [2.231, 5.356, 22.146], [-6.653, 5.887, 23.045], [-1.433, 11.084, 23.044], [-2.49, 3.804, 23.041], [2.753, 9.017, 23.042], [-4.546, 10.046, 23.047], [-3.52, 6.918, 23.065], [-0.375, 7.961, 23.044], [0.655, 4.848, 23.039]]}}], "notes_on_the_results": {"notes": ["in cells 1, 2, 3 and 4 the two interfaces together are rich in the semiconductor's anions, as the search could choose among a face's endings and add atoms; a real contact with fewer to draw on could have another barrier", "at electron barriers under 0.09 eV the Fermi level is inside r²SCAN's own conduction band, whose electrons may hold the barrier up", "the search could add or remove atoms at the chemical potentials given, as if from a reservoir, and the interface energy includes what that gained; had the two crystals been their only source, with pure elements left over, the same cells would give 2.12 J/m², or less if those elements reacted in turn"]}, "run_times": ["structure search with the learned potential PET-MAD, 7 runs (121 to 264 atoms): 622 to 1,698 s each on 16 vCPUs (AMD EPYC).", "r²SCAN relaxation in our DFT code, 4 runs (213 to 264 atoms): 227 to 1,072 s each on 16 vCPUs (AMD EPYC, Intel Xeon).", "r²SCAN single point in our DFT code (264 atoms): 405 s on 60 vCPUs (AMD EPYC).", "r²SCAN single point in our DFT code, 3 runs (213 to 262 atoms): 190 to 542 s each on 60 vCPUs (AMD EPYC)."]}